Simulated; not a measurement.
{"formula": "Ca10V6O25", "space_group": "P-6", "property": "elastic stiffness", "method": {"name": "r²SCAN, from the stresses under small strains with the atoms relaxed, at 0 K", "program": "dft", "known_error": "In our tests of r²SCAN on semiconductors and insulators without moments, the bulk modulus was typically 6% from the measured one (167 crystals), and the shear modulus 4%, mostly too high (57)."}, "notes": ["The remaining notes are on the crystal's structure and ground state.", "In our tests on thirteen oxides of pentavalent V, the gap in r²SCAN was from 13% narrower than the measured one to 30% wider, and more often wider."], "caution": "Some of these results are doubtful; see the notes after them.", "values": {"bulk_modulus_GPa": null, "shear_modulus_GPa": null, "young_modulus_GPa": null, "poisson_ratio": null, "elastically_stable": null, "elastic_constants_GPa": null, "density_g_per_cm3": 3.13}, "structure": {"cell": {"a": 9.943, "c": 6.86}, "sites": [["Ca", "2g", 0, 0, 0.2448], ["Ca", "2h", "1/3", "2/3", 0.2513], ["Ca", "3j", 0.459, 0.1013, 0], ["Ca", "3k", 0.3834, 0.3233, 0.5], ["V", "3j", 0.0863, 0.7201, 0], ["V", "3k", 0.0263, 0.3045, 0.5], ["O", "1e", "2/3", "1/3", 0], ["O", "3j", 0.0243, 0.8506, 0], ["O", "3j", 0.19, 0.4749, 0], ["O", "3k", 0.076, 0.8802, 0.5], ["O", "3k", 0.1581, 0.4982, 0.5], ["O", "6l", 0.0216, 0.6003, 0.1979], ["O", "6l", 0.3436, 0.097, 0.3069]], "relaxed_in": "r²SCAN", "starting_structure": "a calculated one from the Alexandria database"}, "ground_state": {"method": "r²SCAN", "program": "dft", "energy_above_hull_meV_per_atom": 0, "magnetic_order": "none"}, "notes_on_the_results": {"notes": ["A strain of about 1% moves atoms by up to 0.48 Å, too far for the stresses to be taken as linear in it, so there are no reliable elastic constants. The crystal is very soft along that motion, or unstable. Atoms of the site O7, counting that element's sites in the structure's order, move furthest, one of them roughly along [121], under the strain ε₁ = −0.2%, ε₂ = −0.8%, ε₄ = +0.8%, ε₅ = −1.3%, ε₆ = −0.9% (x along a and y in the plane of a and b).", "A linear fit to the stresses all the same gives, in GPa, C₁₁ = 43.0, C₁₂ = −4.5, C₁₃ = 67.3, C₃₃ = 149, C₄₄ = 24.2 (atoms relaxed under strains of about 1%, x along a and y in the plane of a and b). By those the crystal would be mechanically unstable. These numbers may be far off, and don't count as results.", "The remaining notes are on the crystal's structure and ground state.", "Learned potentials relaxed some other structures of this formula and put them higher, and DFT didn't calculate them, so one may still be lower."]}, "run_times": {"this_property": ["r²SCAN relaxation in a fixed cell for the elastic constants, 4 runs (41 atoms, 45 k-points): from 53 s (6 steps) to 2.7 min (8 steps) on 16 vCPUs (AMD EPYC), summing to 7.1 min."]}}